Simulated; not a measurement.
{"formula": "Rb3Pr2SmSe6", "space_group": "C2/m", "property": "refractive index and optical absorption", "method": {"name": "r²SCAN+rVV10 by independent particles, moved to HSE06's gap, without excitons, local fields, phonons or spin–orbit coupling", "program": "our DFT code", "known_error": "We have no test with 4f electrons held in the core, and in our tests on 54 other crystals with direct gaps over 1.2 eV, it missed the refractive index measured below the gap by 3% on average."}, "notes": ["The 4f electrons of Pr and Sm are held in the core, so every transition from or to them is missing, and the real crystal can absorb light below these onsets.", "The onsets share the error of HSE06's gap. In our tests on six semiconductors with 4f electrons in the core, HSE06's gap was narrower than the measured one, mostly an edge of absorption, by 0.35 eV on average and by up to 0.6.", "Coordinates of k are in the reciprocal axes of the conventional cell.", "The remaining notes are on the crystal's structure and ground state.", "Pr and Sm are calculated as trivalent, with their 4f electrons held in the core, so those moments and levels are left out. Their PAW files are pslibrary's, regenerated with an added f projector that was set by agreement with VASP.", "Sm's empty 4f level may really lie below the conduction band, and narrow the gap.", "The gap in r²SCAN+rVV10 is usually too narrow, unless a real 4f level lies inside it."], "values": {"refractive_index_at_long_wavelengths": 2.27, "electronic_permittivity": 5.18, "refractive_index_at_589_nm": 2.43, "refractive_index_at_589_nm_by_polarisation": {"perpendicular to the ab plane": 2.32, "along b": 2.49, "along a": 2.49}, "birefringence_at_long_wavelengths": 0.125, "birefringence_at_589_nm": 0.175, "abbe_number": 9.6, "onset_of_direct_absorption_at_1_per_μm_eV": 3.21, "onset_above_band_gap_eV": 0.56, "onset_of_direct_absorption_at_10_per_μm_eV": 3.32, "direct_absorption_at_589_nm_per_μm": 0, "efficiency_of_an_ideal_solar_cell_0.5_μm_thick_by_direct_absorption_percent": 2.3}, "structure": {"cell": {"a": 7.516, "b": 13.019, "c": 8.3, "beta": 107.57}, "sites": [["Rb", "2a", 0, 0, 0], ["Rb", "4g", 0, 0.3323, 0], ["Pr", "4h", 0, 0.1665, 0.5], ["Sm", "2d", 0, 0.5, 0.5], ["Se", "4i", 0.2399, 0, 0.7041], ["Se", "8j", 0.232, 0.3359, 0.7037]], "relaxed_in": "r²SCAN+rVV10", "starting_structure": "a calculated one from the Alexandria database"}, "ground_state": {"method": "r²SCAN+rVV10", "program": "our DFT code", "energy_above_hull_meV_per_atom": 1, "magnetic_order_without_4f_moments": "none"}, "notes_on_the_results": {"notes": ["Every transition is moved up by 0.51 eV, which makes the least direct gap 3.05 eV, as in HSE06. The band gap in HSE06 is 2.65 eV, and without phonons nothing is absorbed between the two.", "The transition across r²SCAN+rVV10's least direct gap, at a point near k = (0.5, 0.39, −0.47), is forbidden or nearly so: its Kane energy 2|p|²/m is under 0.01 eV. The first transition at that point whose mean Kane energy is 1 eV or more lies 0.22 eV higher.", "The polarisations' onsets lie close together: their spread, from where one reaches 1 per μm to where all do, is 0.06 eV.", "Up to 10 eV, the mean ε₂, smoothed by 0.1 eV, has peaks of 7.9 at 3.9 eV and 8.8 at 6.6 eV.", "Sunlight (AM1.5G) offers 4.5 mA/cm² above the band gap of 2.65 eV, of which a film 500 nm thick on a mirror, with no reflection at its front, absorbs 1.1 by direct transitions. With only the radiative loss of a perfect absorber with that gap, a film's efficiency would be 2.3%. With so indirect a gap a real film also absorbs with a phonon's help, as silicon does, and could be far more efficient."]}, "run_times": {"this_property": ["Our DFT code, HSE06 single point with band energies (12 atoms, 3×3×3 k-mesh, bands at 6 k-points): 3.8 min on 16 vCPUs (Intel Xeon).", "Our DFT code, r²SCAN+rVV10 single point with independent-particle optics (12 atoms, 45 k-points, 161 bands, k·p interpolation between the k-points): 3.3 min on 4 vCPUs (Intel Xeon).", "Our DFT code, r²SCAN+rVV10 single point with independent-particle optics (12 atoms, 45 k-points, 1 k-point for the optics, 43 empty bands): 62 s on 4 vCPUs (Intel Xeon).", "Together these used 78 vCPU-minutes."]}}